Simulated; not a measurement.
{"formula": "La6Ag5Ga", "space_group": "Immm", "property": "relaxed structure and formation energy", "method": {"name": "r²SCAN", "program": "dft", "known_error": "On alloys and other crystals with few anions or none in our tests, it missed measured formation enthalpies by 0.05 eV per atom and volumes by 1.5% on average. Its competing phases and elements may have used any of our builds. Put on one zero, their energies agreed within 0.13 meV per atom in nine of ten, but about one magnetic run in fifty ended in another state."}, "notes": ["A learned potential took the relaxation's first steps, and DFT finished it. No distortion of lower symmetry was looked for, except any that an order of spins or orbitals brings, so the crystal may be unstable against one.", "The hull is built from a list of measured and predicted phases of these elements, in the same method. Most of those were relaxed by a learned potential and then loosely by DFT, which in a few left the potential's cell as it was.", "In our tests the cohesive energies of 22 transition metals missed by 0.4 eV per atom on average, and a compound carries its elements' errors in proportion.", "The states at the Fermi level are averaged over about 0.1 eV.", "A label such as La1 counts that element's sites, in the structure's order.", "The formation energy is relative to double hcp La, fcc Ag and α-Ga.", "Our list of phases has no other structure of this formula, so none was compared."], "structure": {"cell": {"a": 5.378, "b": 7.649, "c": 16.14}, "sites": [["La", "4g", 0, 0.2548, 0], ["La", "8l", 0, 0.2471, 0.3355], ["Ag", "2b", 0, 0.5, 0.5], ["Ag", "4i", 0, 0, 0.1668], ["Ag", "4j", 0.5, 0, 0.3299], ["Ga", "2c", 0.5, 0.5, 0]], "relaxed_in": "r²SCAN", "before_relaxation": {"source": "a calculated one from the Alexandria database", "space_group": "Immm", "cell": {"a": 5.399, "b": 7.642, "c": 16.193}, "sites": [["La", "4g", 0, 0.2548, 0], ["La", "8l", 0, 0.2472, 0.3356], ["Ag", "2b", 0, 0.5, 0.5], ["Ag", "4i", 0, 0, 0.167], ["Ag", "4j", 0.5, 0, 0.3316], ["Ga", "2c", 0.5, 0.5, 0]]}}, "values": {"formation_energy_eV_per_atom": -0.323, "energy_above_hull_meV_per_atom": 16, "cohesive_energy_eV_per_atom": 3.72, "band_gap_eV": 0.0, "states_at_fermi_level_per_eV_per_atom": 0.9, "unenhanced_sommerfeld_coefficient_mJ_per_K2_per_mol_of_atoms": 2.11, "density_g_per_cm3": 7.22, "volume_Å3_per_atom": 27.67, "magnetic_order": "none", "dimensions_of_bonding": 3, "is_polar": false, "nearest_neighbours_Å": {"La–Ga": 3.26, "La–Ag": 3.28}, "neighbours": {"La1": "2 Ga at 3.28 Å, 6 Ag at 3.32 Å and 6 La (1 at 3.75, 4 at 3.78 and 1 at 3.90 Å)", "La2": "1 Ga at 3.26 Å, 7 Ag at 3.28 to 3.31 Å and 6 La (3 at 3.78, 2 at 3.85 and 1 at 3.87 Å)", "Ag1": "8 La (4 at 3.28 and 4 at 3.32 Å)", "Ag2": "8 La (6 at 3.31 and 2 at 3.32 Å) and 6 Ag (2 at 3.76, 2 at 3.81 and 2 at 3.82 Å)", "Ag3": "8 La (4 at 3.29, 2 at 3.30 and 2 at 3.32 Å) and 4 Ag (2 at 3.76 and 2 at 3.82 Å)", "Ga": "8 La (4 at 3.26 and 4 at 3.28 Å) [cube]"}, "shortest_distances_of_other_pairs_Å": {"Ag–Ga": 3.82}, "lowest_mixture_of_other_formulas": [{"formula": "LaAg", "space_group": "Pnma", "share_of_atoms": 0.833, "formation_energy_eV_per_atom": -0.268, "structure_is_by_analogy": true}, {"formula": "LaGa", "space_group": "Cmcm", "share_of_atoms": 0.167, "formation_energy_eV_per_atom": -0.69, "structure_is_from": "the Materials Project"}], "energy_above_that_mixture_meV_per_atom": 16}, "notes_on_the_results": {"notes": ["The relaxed crystal is itself among the listed phases, one from Alexandria.", "No lower state came from starting with parallel or opposed spins."]}, "run_times": {"relaxation_and_ground_state": ["The learned potential PET-MAD, first guess at the structure, which DFT may not use (12 atoms): 18 s on 4 vCPUs (AMD EPYC).", "r²SCAN single point, 3 runs (12 atoms): from 13 s (120 k-points, light settings) to 36 s (24 k-points, spin-polarised) on 4 vCPUs (AMD EPYC), summing to 76 s.", "r²SCAN single point, 8 runs (spin-polarised, light settings): from 7 s (12 atoms, 120 k-points) to 30 s (24 atoms, 60 k-points) on 16 vCPUs (AMD EPYC), summing to 2.2 min.", "r²SCAN relaxation, 2 runs (12 atoms, 4 steps): 15 s (135 k-points) and 20 s (243 k-points) on 16 vCPUs (AMD EPYC).", "r²SCAN single point with band energies (12 atoms, 135 k-points, bands at 110 k-points): 17 s on 16 vCPUs (AMD EPYC).", "Together these used 55 vCPU-minutes."]}}